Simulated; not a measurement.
{"formula": "Rb2LiGaBr6", "space_group": "Fm-3m", "property": "band gap", "method": {"name": "HSE06, without phonons or spin–orbit coupling, but for the values that name the coupling", "program": "dft", "known_error": "In our tests on 31 oxides and halides of Zn, Cd, Ga, In, Ge, Sn or Sb, HSE06's gap was nearly always narrower than the measured one, by 0.55 eV on average."}, "structure": {"cell": {"a": 10.472}, "sites": [["Rb", "8c", 0.25, 0.25, 0.25], ["Li", "4a", 0, 0, 0], ["Ga", "4b", 0.5, 0.5, 0.5], ["Br", "24e", 0.2579, 0, 0]], "relaxed_in": "r²SCAN+rVV10", "starting_structure": "a calculated one from the Open Quantum Materials Database"}, "values": {"band_gap_eV": 2.42, "gap_type": "direct", "valence_top_at": "Γ", "conduction_bottom_at": "Γ", "least_direct_gap_eV": 2.42, "band_gap_with_spin_orbit_eV": 2.32}, "ground_state": {"method": "r²SCAN+rVV10", "program": "dft", "energy_above_hull_meV_per_atom": 61, "band_gap_eV": 1.76, "magnetic_order": "none"}, "notes_on_the_results": {"notes": ["The gap with spin–orbit coupling is HSE06's, less the 0.10 eV that the coupling takes from the gap in r²SCAN on this structure."]}, "run_times": {"this_property": ["HSE06 single point with band energies (10 atoms, 3×3×3 k-mesh, bands at 3 k-points): 8 s on 16 vCPUs (Intel Xeon).", "r²SCAN single point, 2 runs (10 atoms): 6 s (3×3×3 k-mesh) and 6 s (5×5×5 k-mesh) on 4 vCPUs (Intel Xeon).", "r²SCAN single point with band energies, 2 runs (10 atoms, 3×3×3 k-mesh): 6 s (bands at 2 k-points) and 10 s (bands at 20 k-points) on 4 vCPUs (Intel Xeon).", "r²SCAN+SOC single point with band energies (10 atoms, 3×3×3 k-mesh, with a search for the band edges over many further k-points): 9 s on 16 vCPUs (Intel Xeon).", "Together these used 6.4 vCPU-minutes.", "Of these, the runs added for a study of the band edges with spin–orbit coupling (methods run: r²SCAN, r²SCAN+SOC) used 4.3 vCPU-minutes.", "A calculation may also rest on runs that weren't added for it."]}}